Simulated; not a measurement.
{"title": "Dissociative adsorption, on bare amorphous InGaZnO₄: ZrCl₄ dissociates at its bond to Cl", "sort": "dissociative adsorption", "process": "Steps of this sort occur in chemical vapour and atomic layer deposition. These molecules and this surface are one of many combinations that were calculated for comparison, and need not be a working process.", "equation": "ZrCl₄ → ZrCl₃* + Cl*", "notation": "A star marks what is bound to the surface.", "surface": "bare amorphous InGaZnO₄", "molecules": ["ZrCl₄, zirconium tetrachloride"], "series": [{"series": "on several surfaces: ZrCl₄ dissociates at its bond to Cl", "what_changes": "the surface", "here": "bare amorphous InGaZnO₄"}, {"series": "on bare amorphous InGaZnO₄: MCl₄ dissociates at its bond to Cl", "what_changes": "the central atom M", "here": "Zr"}, {"series": "on bare amorphous InGaZnO₄: ZrL₄ dissociates at its bond to L", "what_changes": "the ligand L", "here": "Cl"}], "method": {"slab": "The slab was cut from a glass that the learned potential PET-MAD-S 1.6 quenched from the melt, and that r²SCAN+rVV10 relaxed to zero stress. Its lower part is held, and carries three split water molecules. That potential placed the water, and annealed the slab, and r²SCAN+rVV10 then chose among several forms. This is one patch of 1.2 nm² of one glass, whose sites differ from each other and from other patches'. For this record DFT relaxed all but the 49 held atoms of the slab's 93 (Ga₁₂In₁₂Zn₁₂H₆O₅₁), in a periodic cell of 10.83 by 10.76 Å at 88° (1.16 nm²) that is 27.5 Å high. Any DFT that went into making the slab beforehand, as for its lattice constants, was done in our DFT code, another plane-wave PAW code.", "dft": "Plane-wave PAW DFT in VASP 6.6.1, with a cutoff of 500 eV, the Γ point alone, Gaussian smearing of 0.01 eV and a dipole correction. Each gas is one molecule in a box, at the same cutoff. The PAW datasets are VASP's Cl_h, Ga_d, H_GW, In_d, O_GW_new, Zn_GW and Zr_sv_GW, whose projectors are applied in real space on slabs. Structures were converged on r²SCAN+rVV10's own forces, to 0.03 eV/Å unless a doubt says otherwise, by our optimiser, in which a learned potential only chooses the next point. Each energy is then a single point from a fresh start, with its total moment held at a whole number. Where a closed shell on a slab had orbitals that polarise easily, or a narrow gap, a start with opposed moments was tried too, and a triplet if that won, if the gap was narrow or, in r²SCAN+rVV10, if one atom had filled and empty levels close together. A molecule with a small gap was tried at other total moments. Other methods began from r²SCAN+rVV10's moments, and on a slab kept an open shell's total. The lowest state is given, and that search can miss a lower one. The values in HSE06-D3(BJ), rev-vdW-DF2 and RPBE are such single points on r²SCAN+rVV10's structures, and not those methods' own minima or saddles. RPBE has no dispersion term, so can put a state that dispersion binds, as it does a large adsorbed molecule, far too high. Short launches in RPBE start each run, seed its spins, and print the charges of r²SCAN+rVV10's orbitals, which they then hold still. Their energies and forces, of which VASP can warn, aren't used.", "search": "Paths were searched with the potential PET-MAD (PET-MAD-S 1.6, learned from r²SCAN without spin), with D3(BJ) added. From 16 choices of reacting atoms it relaxed 204 poses with the bonds half made, tried to climb from 33 of them to saddles, and drove the bonds from 20 other starts, and found 18 paths, repeats included. The choices were of these sorts: with the molecule's Zr brought to an O atom bonded to two Ga, and its Cl to a Zn atom bonded to three O; with the molecule's Zr brought to an O atom bonded to one Ga and one In, and its Cl to an In atom bonded to four O, across the bond between those; with the molecule's Zr brought to an O atom bonded to one Ga and one In, and its Cl to a Ga atom bonded to four O; with the molecule's Zr brought to an O atom bonded to two Ga, and its Cl to a Ga atom bonded to four O, across the bond between those; with the molecule's Zr brought to an O atom bonded to two Ga and one Zn, and its Cl to a Zn atom bonded to three O, across the bond between those; with the molecule's Zr brought to an O atom bonded to three Zn, and its Cl to a Zn atom bonded to three O, across the bond between those; with the molecule's Zr brought to an O atom bonded to one Ga and one In, and its Cl to a Ga atom bonded to four O, across the bond between those; with the molecule's Zr brought to an O atom bonded to one Ga, one In and one Zn, and its Cl to a Zn atom bonded to three O, across the bond between those. A second learned potential made 170 further searches for saddles and relaxed 200 poses of the adsorbed gas. 6 of the lowest paths were then tried in DFT. The record gives one that runs downhill from the gas if there is one, and otherwise the lowest, preferring those without side reactions. Each saddle has a negative curvature in DFT, and was followed down on both sides. A lower path, or another reaction altogether, may exist. Any barrier between the gas and the path's start wasn't searched for in DFT.", "zero_point_terms": "They are harmonic, from the vibrations of 13 atoms at and around the reacting bonds, with all the others held. Each is for r²SCAN+rVV10's own states, and needn't suit a method whose value is between others. DFT's are from central differences of 0.03 Å, which soften the turning of an X–H, so that a free H₂'s or HF's reads up to about 200i cm⁻¹. "}, "known_errors": ["This sort of step missed our check against measurements. Against 2 measured activation energies of water's and methanol's sticking on Si(001), with zero-point terms added, r²SCAN+rVV10 was off by 0.45 eV on average (123% of their mean size), and too low in each. On the same structures the error was 0.27 eV (74%) in HSE06-D3(BJ), 0.33 eV (92%) in rev-vdW-DF2, 0.15 eV (40%) in RPBE. An apparent activation energy of sticking is only a rough measure of the saddle's energy from the gas. No precursor was checked. These checks, and any counts of repeated searches, are from calculations in our DFT code, another code. On our DFT code's structures for 81 cases, VASP's barriers and energies differed from that code's by a mean 0.016 eV in r²SCAN+rVV10 (1.4% of their mean size), by 0.009 eV or less in HSE06-D3(BJ) and RPBE (under 1%), and by 0.031 eV in rev-vdW-DF2 (3%). In the 38 quickest of 64 cases that were repeated whole, r²SCAN+rVV10's values differed by a median 0.013 eV (1%). But three of those searches ended with another path or site, and had values up to fourfold, or 1.5 eV, apart.", "In 97 random steps of this kind, searched with one potential, a second search with twice the tries found a path more than 0.1 eV lower, or one with no barrier, in 16, where barriers averaged 0.9 eV. Three slower ones hadn't ended, and neither search can find a mechanism that wasn't among its routes.", "In our DFT code, a finer k-mesh moved barriers and reaction energies by under 0.01 eV on average (under 1%), and by 0.17 eV at most.", "Energies are electronic ones, extrapolated to no smearing, with no zero-point, thermal or entropy terms and no spin–orbit coupling. They hold for this slab and coverage, and the slab's size wasn't varied for this case."], "reacting_bonds": {"site_and_mechanism": "with the molecule's Zr brought to an O atom bonded to one Ga and one In, and its Cl to a Ga atom bonded to four O", "bonds_to_form": ["Zr94–O82", "Cl95–Ga81"], "bonds_to_break": ["Zr94–Cl95"]}, "outcome": "One saddle was found on the path.", "values": [{"quantity": "barrier", "definition": "The energy of the saddle less that of the path's start.", "eV": {"r²SCAN+rVV10": 0.44, "HSE06-D3(BJ)": 0.46, "rev-vdW-DF2": 0.42, "RPBE": 0.43}, "agreement": "The slab's 3 methods with dispersion span 0.04 eV, or 9% of r²SCAN+rVV10's value.", "zero_point_term_to_add_eV": {"r²SCAN+rVV10": 0.0}}, {"quantity": "saddle's energy from the gas", "definition": "The energy of the saddle less that of the reactants apart. It's negative where the saddle lies below the gas's level.", "eV": {"r²SCAN+rVV10": -3.35, "HSE06-D3(BJ)": -3.4, "rev-vdW-DF2": -2.81, "RPBE": -1.09}, "agreement": "The slab's 3 methods with dispersion agree on the sign, and span 0.59 eV, or 18% of r²SCAN+rVV10's value. RPBE, without dispersion, has the same sign as r²SCAN+rVV10.", "zero_point_term_to_add_eV": {"r²SCAN+rVV10": 0.04}}, {"quantity": "reverse barrier", "definition": "The energy of the saddle less that of the path's end.", "eV": {"r²SCAN+rVV10": 0.09, "HSE06-D3(BJ)": 0.09, "rev-vdW-DF2": 0.09, "RPBE": 0.02}, "agreement": "The slab's 3 methods with dispersion span 0.00 eV.", "zero_point_term_to_add_eV": {"r²SCAN+rVV10": 0.0}}, {"quantity": "adsorption energy", "definition": "The energy of the path's start less that of the reactants apart. It's negative where the gas binds, before it reacts. Places near the reacting sites were searched, and DFT also began from the lowest pose of a separate search over the whole face.", "eV": {"r²SCAN+rVV10": -3.79, "HSE06-D3(BJ)": -3.86, "rev-vdW-DF2": -3.23, "RPBE": -1.52}, "agreement": "The slab's 3 methods with dispersion agree on the sign, and span 0.63 eV, or 17% of r²SCAN+rVV10's value. RPBE, without dispersion, has the same sign as r²SCAN+rVV10.", "zero_point_term_to_add_eV": {"r²SCAN+rVV10": 0.04}}, {"quantity": "reaction energy", "definition": "The energy of the path's end less that of the reactants apart. It's negative where the step releases energy. The product is the minimum in which this path ends, and may not be the lowest.", "eV": {"r²SCAN+rVV10": -3.44, "HSE06-D3(BJ)": -3.49, "rev-vdW-DF2": -2.89, "RPBE": -1.11}, "agreement": "The slab's 3 methods with dispersion agree on the sign, and span 0.60 eV, or 17% of r²SCAN+rVV10's value. RPBE, without dispersion, has the same sign as r²SCAN+rVV10.", "zero_point_term_to_add_eV": {"r²SCAN+rVV10": 0.04}}, {"quantity": "reaction energy to the lowest product found", "definition": "The same equation's energy, to the lowest product of a separate search over sites and conformers, which a learned potential proposed and DFT relaxed. No path to that product was calculated. This case's series take this value. Its route or site, before it relaxed: with the molecule's Zr brought to an O atom bonded to two Ga, and its Cl to a Ga atom bonded to four O, across the bond between those. In it O66 is bonded to Ga83 and Zr94; Ga81 is bonded to O67, O79, O69 and Cl95; Zr94 is bonded to O66, O61, Cl98, Cl96 and Cl97; Cl95 is bonded to Ga81. The surface has also rebuilt (O53–Zn60 and In64–O72 formed, and Zn60–O61 and In63–O72 parted), which the value includes.", "eV": {"r²SCAN+rVV10": -3.78, "HSE06-D3(BJ)": -4.03, "rev-vdW-DF2": -3.3, "RPBE": -2.05}, "agreement": "The slab's 3 methods with dispersion agree on the sign, and span 0.73 eV, or 19% of r²SCAN+rVV10's value. RPBE, without dispersion, has the same sign as r²SCAN+rVV10."}], "rate_constants": {"about": "log₁₀ of rates in s⁻¹ over one saddle at one site, by harmonic transition-state theory. Each takes its method's energies, and r²SCAN+rVV10's quantum vibrations of the atoms that the zero-point terms cover, with those under 50 cm⁻¹ raised to that. The spread is that of the methods with dispersion. It isn't the whole error, since tunnelling, other paths, anharmonic motion and the other atoms' entropy are left out. None is given where a barrier is too low for the theory, or from a molecule that the method binds by under 3kT. They haven't been checked against measurements, and aren't rates of growth or etching.", "tables": [{"of": "From the path's start over the saddle. The molecule can desorb instead, so this doesn't rank gases by how readily they react.", "rates": [{"celsius": 100, "log10_per_second": {"r²SCAN+rVV10": 6.2, "HSE06-D3(BJ)": 5.9, "rev-vdW-DF2": 6.5, "RPBE": 6.4}, "spread_in_decades": 0.6}, {"celsius": 200, "log10_per_second": {"r²SCAN+rVV10": 7.4, "HSE06-D3(BJ)": 7.2, "rev-vdW-DF2": 7.7, "RPBE": 7.6}, "spread_in_decades": 0.5}, {"celsius": 300, "log10_per_second": {"r²SCAN+rVV10": 8.3, "HSE06-D3(BJ)": 8.1, "rev-vdW-DF2": 8.5, "RPBE": 8.4}, "spread_in_decades": 0.4}, {"celsius": 400, "log10_per_second": {"r²SCAN+rVV10": 8.8, "HSE06-D3(BJ)": 8.7, "rev-vdW-DF2": 9.0, "RPBE": 8.9}, "spread_in_decades": 0.3}]}, {"of": "Backwards from the path's end over the saddle.", "rates": [{"celsius": 100, "log10_per_second": {"r²SCAN+rVV10": 11.2, "HSE06-D3(BJ)": 11.2, "rev-vdW-DF2": 11.2, "RPBE": null}, "spread_in_decades": 0.0}, {"celsius": 200, "log10_per_second": {"r²SCAN+rVV10": 11.5, "HSE06-D3(BJ)": 11.5, "rev-vdW-DF2": 11.5, "RPBE": null}, "spread_in_decades": 0.0}, {"celsius": 300, "log10_per_second": {"r²SCAN+rVV10": 11.7, "HSE06-D3(BJ)": 11.6, "rev-vdW-DF2": 11.7, "RPBE": null}, "spread_in_decades": 0.1}, {"celsius": 400, "log10_per_second": {"r²SCAN+rVV10": 11.8, "HSE06-D3(BJ)": 11.8, "rev-vdW-DF2": 11.8, "RPBE": null}, "spread_in_decades": 0.0}]}]}, "notes": ["HSE06-D3(BJ)'s exact exchange is on VASP's coarser grid (PRECFOCK = Fast). "], "states": {"about": "All of these are r²SCAN+rVV10's, unless a key names another method. An atom's number is its place in the cell, and a bonded neighbour is any atom within about 1.3 times the sum of the covalent radii, which at a saddle can be a mere contact. Energies count from the surface before the step, with any arriving gas far away. An imaginary wavenumber is from DFT's curvature along a direction that the optimiser's model gave, so its size is roughly a lower limit. A slab's gap and edges are those of the whole thin slab at its k-points, surface states and underside included, so they aren't the material's own. Where a molecule has no bound empty level, its LUMO is a state of its box. The dipole is the whole cell's, and is positive where its positive end is on top. Bader's charges are from VASP's smooth valence density, in basins that critic2 found, and in tests lay up to 0.23 e from those of our DFT code (about 6% of Si's, and 10% of H's). ", "in_order": [{"state": "the surface before the step", "is": "a minimum", "bonded_neighbours_Å": {"Ga81": "O66 1.82, O67 1.87, O79 1.90, O69 1.90", "O82": "Ga84 1.78, In63 2.01"}, "bader_charges_e": {"Ga81": 1.88, "O82": -1.15}, "gap_eV": {"r²SCAN+rVV10": 1.92, "HSE06-D3(BJ)": 2.99}, "band_edges_from_the_vacuum_eV": {"r²SCAN+rVV10": {"highest_filled": -7.24, "lowest_empty": -5.32}, "HSE06-D3(BJ)": {"highest_filled": -8.02, "lowest_empty": -5.03}}, "dipole_e_Å": -1.21}, {"state": "the arriving gas", "is": "a molecule of ZrCl₄", "lengths_Å": {"Zr94–Cl95": 2.32}, "bonded_neighbours_Å": {"Zr94": "Cl97 2.32, Cl96 2.32, Cl95 2.32, Cl98 2.32", "Cl95": "Zr94 2.32"}, "bader_charges_e": {"Zr94": 2.34, "Cl95": -0.58}, "homo_lumo_gap_eV": {"r²SCAN+rVV10": 5.3, "HSE06-D3(BJ)": 6.2}}, {"state": "the path's start", "is": "a minimum", "energy_eV": -3.79, "lengths_Å": {"Zr94–O82": 2.02, "Cl95–Ga81": 4.06, "Zr94–Cl95": 2.47}, "bonded_neighbours_Å": {"Ga81": "O66 1.81, O67 1.88, O79 1.90, O69 1.92", "O82": "Ga84 1.86, Zr94 2.02, In63 2.16", "Zr94": "O82 2.02, O74 2.24, Cl98 2.35, Cl95 2.47, Cl96 2.57, Cl97 2.62", "Cl95": "Zr94 2.47, Ga70 2.56"}, "bader_charges_e": {"Ga81": 1.87, "O82": -1.26, "Zr94": 2.51, "Cl95": -0.62, "sum over the atoms from the gas": 0.02}, "gap_eV": {"r²SCAN+rVV10": 2.0, "HSE06-D3(BJ)": 3.14}, "dipole_e_Å": -1.44, "other_bonds_since_the_reactants": "Zn62–Cl96, In63–Cl97, Ga70–Cl95 and O74–Zr94 formed"}, {"state": "the saddle", "is": "a saddle", "energy_eV": -3.35, "lengths_Å": {"Zr94–O82": 2.0, "Cl95–Ga81": 2.73, "Zr94–Cl95": 3.25}, "angles_deg": {"Cl95–Zr94–O82": 75, "Zr94–Cl95–Ga81": 115}, "bonded_neighbours_Å": {"Ga81": "O66 1.82, O67 1.92, O69 1.94, O79 1.98, Cl95 2.73", "O82": "Ga84 1.86, Zr94 2.00, In63 2.17", "Zr94": "O82 2.00, O74 2.00, Cl98 2.34, Cl97 2.54, Cl96 2.64", "Cl95": "Ga70 2.37, Ga81 2.73"}, "bader_charges_e": {"Ga81": 1.86, "O82": -1.27, "Zr94": 2.5, "Cl95": -0.64, "sum over the atoms from the gas": 0.01}, "gap_eV": {"r²SCAN+rVV10": 1.87, "HSE06-D3(BJ)": 2.9}, "dipole_e_Å": -1.51, "other_bonds_since_the_reactants": "Zn62–Cl96, In63–Cl97, Ga70–Cl95 and O74–Zr94 formed, and In64–O74 parted"}, {"state": "the path's end", "is": "a minimum", "energy_eV": -3.44, "lengths_Å": {"Zr94–O82": 1.99, "Cl95–Ga81": 2.4, "Zr94–Cl95": 3.97}, "bonded_neighbours_Å": {"Ga81": "O66 1.85, O67 1.92, O69 1.95, O79 2.10, Cl95 2.40", "O82": "Ga84 1.88, Zr94 1.99, In63 2.18", "Zr94": "O82 1.99, O74 1.99, O68 2.67, Cl98 2.33, Cl97 2.54, Cl96 2.64", "Cl95": "Ga81 2.40, Ga70 2.43"}, "bader_charges_e": {"Ga81": 1.85, "O82": -1.26, "Zr94": 2.5, "Cl95": -0.6, "sum over the atoms from the gas": 0.04}, "gap_eV": {"r²SCAN+rVV10": 1.66, "HSE06-D3(BJ)": 2.68}, "dipole_e_Å": -1.48, "other_bonds_since_the_reactants": "Zn62–Cl96, In63–Cl97, O68–Zr94, Ga70–Cl95 and O74–Zr94 formed, and In64–O74 parted"}]}, "structures": {"about": "Positions in Å of the reacting groups and the atoms that hold them, with the vacuum along +z. The slab is periodic in its plane, so two bonded atoms may be printed a cell apart. The minima and saddles are r²SCAN+rVV10's.", "the path's start": "Zn62 9.07 0.06 15.70; In63 12.89 2.94 16.21; O66 7.46 7.90 16.96; O67 8.46 7.95 14.53; O68 12.25 1.55 14.82; O69 10.56 6.89 16.50; Ga70 8.27 3.41 15.25; O74 9.52 2.01 15.70; O79 8.98 5.11 15.57; Ga81 8.69 6.92 16.08; O82 11.15 3.79 17.18; Ga84 10.82 5.14 15.94; Zr94 10.02 2.27 17.87; Cl95 7.79 3.34 17.76; Cl96 9.24 -0.18 17.99; Cl97 12.35 1.07 17.89; Cl98 10.05 2.61 20.19", "the saddle": "Zn62 8.95 0.07 15.74; In63 12.83 3.06 16.21; O66 7.35 7.90 16.96; O67 8.33 7.94 14.54; O68 11.73 1.58 15.21; O69 10.42 6.92 16.53; Ga70 8.16 3.60 15.28; O74 9.07 2.08 16.01; O79 9.09 5.25 15.02; Ga81 8.53 6.83 16.08; O82 11.03 3.91 17.06; Ga84 10.78 5.26 15.80; Zr94 10.06 2.30 17.73; Cl95 7.77 4.57 17.41; Cl96 9.75 -0.32 17.85; Cl97 12.43 1.59 18.31; Cl98 9.11 2.58 19.85", "the path's end": "Zn62 8.88 0.02 15.74; In63 12.90 3.10 16.16; O66 7.43 8.08 17.03; O67 8.25 7.85 14.58; O68 11.66 1.58 15.33; O69 10.37 6.89 16.57; Ga70 8.16 3.60 15.25; O74 9.05 2.07 16.00; O79 9.14 5.20 14.99; Ga81 8.46 6.79 16.17; O82 11.07 3.87 17.03; Ga84 10.79 5.27 15.81; Zr94 10.29 2.12 17.55; Cl95 7.46 4.88 17.20; Cl96 9.93 -0.49 17.75; Cl97 12.66 1.52 18.23; Cl98 9.09 2.55 19.50"}, "run_times": ["search for the step's paths with the learned potential PET-MAD and D3(BJ) (98 atoms): 2,172 s on 16 vCPUs (Intel Xeon).", "first guesses at the step's saddles with the learned potential PET-MAD and D3(BJ) (98 atoms): 386 s on 16 vCPUs (AMD EPYC).", "searches for saddles and their ends with a learned potential, and not DFT, 3 runs (98 atoms): 21 to 202 s each on one shared H100.", "turning groups about their bonds, with no energies: 3 s on 4 vCPUs (AMD EPYC).", "relaxations with a learned potential, and not DFT, 2 runs (98 atoms): 32 to 56 s each on one shared H100.", "checks of the proposed structures with the learned potential PET-MAD and D3(BJ), 2 runs (98 atoms): 23 to 251 s each on 8 vCPUs (AMD EPYC).", "r²SCAN+rVV10 relaxation in VASP, with the learned potential PET-MAD choosing the steps, 8 runs (93 to 98 atoms): 733 to 5,903 s each on 32 vCPUs (AMD EPYC, Intel Xeon).", "r²SCAN+rVV10 single point in VASP, after a rough start in RPBE, 11 runs (93 to 98 atoms): 670 to 1,511 s each on 32 vCPUs (AMD EPYC, Intel Xeon).", "r²SCAN+rVV10 relaxation of a molecule in VASP, with the learned potential PET-MAD choosing the steps (5 atoms): 318 s on 8 vCPUs (Intel Xeon).", "r²SCAN+rVV10 single point of a molecule in VASP, after a rough start in RPBE (5 atoms): 165 s on 8 vCPUs (AMD EPYC).", "r²SCAN+rVV10 search for saddles and their ends in VASP, with the learned potential PET-MAD choosing the steps (98 atoms): 21,826 s on 32 vCPUs (Intel Xeon).", "search for the lowest product with the learned potential PET-MAD and D3(BJ) (98 atoms): 640 s on 16 vCPUs (AMD EPYC).", "rev-vdW-DF2 single point in VASP, after a rough start in RPBE, 5 runs (93 to 98 atoms): 372 to 1,346 s each on 16 vCPUs (AMD EPYC, Intel Xeon).", "RPBE single point in VASP, after a rough start in RPBE, 5 runs (93 to 98 atoms): 305 to 1,570 s each on 16 vCPUs (AMD EPYC, Intel Xeon).", "HSE06-D3(BJ) single point in VASP, after a rough start in RPBE, 5 runs (93 to 98 atoms): 1,494 to 1,814 s each on 32 vCPUs (AMD EPYC, Intel Xeon).", "rev-vdW-DF2 single point of a molecule in VASP, after a rough start in RPBE (5 atoms): 103 s on 8 vCPUs (AMD EPYC).", "RPBE single point of a molecule in VASP, after a rough start in RPBE (5 atoms): 34 s on 8 vCPUs (AMD EPYC).", "HSE06-D3(BJ) single point of a molecule in VASP, after a rough start in RPBE (5 atoms): 48 s on 8 vCPUs (AMD EPYC).", "r²SCAN+rVV10 force constants by finite differences in VASP, 4 runs (93 to 98 atoms): 6,942 to 15,556 s each on 32 vCPUs (AMD EPYC, Intel Xeon).", "r²SCAN+rVV10 force constants by finite differences in VASP (5 atoms): 1,954 s on 8 vCPUs (AMD EPYC)."]}